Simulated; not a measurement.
{"formula": "C3H8ON2", "space_group": "Fdd2", "property": "refractive index and optical absorption", "method": {"name": "r²SCAN+rVV10 by independent particles, moved to HSE06's gap, without excitons, local fields, phonons or spin–orbit coupling", "program": "dft", "known_error": "In our tests on three crystals of molecules or rare-gas atoms the refractive index was 6 to 9% too high, partly because their relaxed cells are denser than the measured ones."}, "notes": ["The onsets rest on HSE06's gap, which is too narrow in such crystals, and leave out excitons, which lower a real edge and so take back much of that error, or reverse it. In our two tests, that gap lay 0.3 and 0.4 eV above the measured edge of absorption.", "The remaining notes are on the crystal's structure and ground state.", "In a crystal of molecules, the gap in r²SCAN+rVV10 was typically 35 to 45% narrower than by G₀W₀ in our tests."], "structure": {"cell": {"a": 11.108, "b": 18.712, "c": 4.535}, "sites": [["C", "8a", 0, 0, 0], ["C", "16b", 0.0701, 0.1755, 0.2701], ["H", "16b", -0.0005, 0.1639, 0.4302], ["H", "16b", 0.0288, 0.2025, 0.0825], ["H", "16b", 0.0807, 0.4698, 0.8811], ["H", "16b", 0.1083, 0.1248, 0.1943], ["O", "8a", 0, 0, 0.7248], ["N", "16b", 0.0911, 0.4709, 0.6584]], "relaxed_in": "r²SCAN+rVV10", "starting_structure": "a measured one from the Crystallography Open Database"}, "values": {"refractive_index_at_long_wavelengths": 1.55, "electronic_permittivity": 2.41, "refractive_index_at_589_nm": 1.57, "refractive_index_at_589_nm_by_polarisation": {"along a": 1.58, "along b": 1.51, "along c": 1.6}, "birefringence_at_long_wavelengths": 0.089, "birefringence_at_589_nm": 0.092, "abbe_number": 54, "onset_of_direct_absorption_at_1_per_μm_eV": 6.6, "onset_above_band_gap_eV": 0.72, "onset_of_direct_absorption_at_10_per_μm_eV": 6.8, "direct_absorption_at_589_nm_per_μm": 0, "efficiency_of_an_ideal_solar_cell_0.5_μm_thick_by_direct_absorption_percent": 0.0}, "ground_state": {"method": "r²SCAN+rVV10", "program": "dft", "energy_above_hull_meV_per_atom": 96, "magnetic_order": "none"}, "notes_on_the_results": {"notes": ["Every transition is moved up by 1.08 eV, which makes the least direct gap 5.89 eV, as in HSE06. That is also its band gap, to within 0.02 eV.", "The transition across r²SCAN+rVV10's least direct gap, at Γ, is forbidden or nearly so: its Kane energy 2|p|²/m is under 0.01 eV. The first transition at that point whose mean Kane energy is 1 eV or more lies 0.80 eV higher.", "Direct absorption that is under 1 per μm, but can still matter in a thick piece, begins at the least direct gap of 5.89 eV.", "Some polarisation reaches 1 per μm at 6.40 eV, and at 6.85 eV all of them do, a spread of 0.44 eV. By axis, it is first reached at 6.56 eV along a, 6.40 eV along b and 6.85 eV along c.", "Up to 13 eV, the mean ε₂, smoothed, has a peak of 3.0 at 7.4 eV.", "The remaining notes are on the crystal's structure and ground state.", "Its volume ends 8% smaller than in the measured structure from which it began. The calculation leaves out thermal and zero-point expansion.", "Another structure of this formula, one from the Materials Project in space group P2_1/c, made of separate C₃H₈ON₂ molecules whose atoms are bonded differently, lies 8 meV per atom below the crystal."]}, "run_times": {"this_property": ["HSE06 single point with band energies (28 atoms, 30 k-points, bands at 1 k-point): 58 s on 16 vCPUs (Intel Xeon).", "r²SCAN+rVV10 single point with independent-particle optics, 2 runs (28 atoms, 80 k-points): 30 s (1 k-point for the optics, 44 empty bands) and 3.3 min (62 empty bands) on 4 vCPUs (AMD EPYC).", "Together these used 31 vCPU-minutes."]}}